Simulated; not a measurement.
{"formula": "Rb3Cd2F7", "space_group": "I4/mmm", "property": "refractive index and optical absorption", "method": {"name": "r²SCAN by independent particles, moved to HSE06's gap, without excitons, local fields, phonons or spin–orbit coupling", "program": "dft", "known_error": "In our tests on 54 crystals with direct gaps over 1.2 eV, it missed the refractive index measured below the gap by 3% on average, while Abbe numbers were about a quarter too high, and absorption near the edge was often only half the measured."}, "notes": ["The onsets rest on HSE06's gap, which is too narrow in such halides, and leave out excitons, which lower a real edge and so take back part of that error. In our tests on five, that gap lay from 1.5 eV under the measured edge of absorption to 0.3 above it.", "The remaining notes are on the crystal's structure and ground state.", "The gap of a halide in r²SCAN is typically 25 to 35% too narrow, by our tests."], "structure": {"cell": {"a": 4.416, "c": 22.637}, "sites": [["Rb", "2a", 0, 0, 0], ["Rb", "4e", 0, 0, 0.1844], ["Cd", "4e", 0, 0, 0.402], ["F", "2b", 0, 0, 0.5], ["F", "4e", 0, 0, 0.3048], ["F", "8g", 0, 0.5, 0.0957]], "relaxed_in": "r²SCAN", "starting_structure": "a calculated one, made by putting other elements into a structure from the Materials Project or the Crystallography Open Database and relaxing it with the learned potential PET-OMat"}, "values": {"refractive_index_at_long_wavelengths": 1.48, "electronic_permittivity": 2.18, "refractive_index_at_589_nm": 1.49, "refractive_index_at_589_nm_by_polarisation": {"across c": 1.48, "along c": 1.49}, "birefringence_at_long_wavelengths": 0.002, "birefringence_at_589_nm": 0.002, "abbe_number": 79, "onset_of_direct_absorption_at_1_per_μm_eV": 6.94, "onset_above_band_gap_eV": 1.33, "onset_of_direct_absorption_at_10_per_μm_eV": 7.56, "direct_absorption_at_589_nm_per_μm": 0, "efficiency_of_an_ideal_solar_cell_0.5_μm_thick_by_direct_absorption_percent": 0.0}, "ground_state": {"method": "r²SCAN", "program": "dft", "energy_above_hull_meV_per_atom": 0, "magnetic_order": "none"}, "notes_on_the_results": {"notes": ["Every transition is moved up by 1.38 eV, which makes the least direct gap 6.81 eV, as in HSE06. The band gap in HSE06 is 5.62 eV, and without phonons nothing is absorbed between the two.", "The transition across r²SCAN's least direct gap, at Γ, is weak: its Kane energy 2|p|²/m is 0.63 eV, as a mean over polarisations (0.94 across c and 0.00 along c). That is summed over the 2 transitions within about 0.03 eV of the lowest. The first transition at that point whose mean Kane energy is 1 eV or more lies 0.39 eV higher.", "The polarisations' onsets lie close together: their spread, from where one reaches 1 per μm to where all do, is 0.02 eV.", "Up to 14 eV, the mean ε₂, smoothed by 0.1 eV, has peaks of 1.1 at 9.5 eV, 1.1 at 10.9 eV and 1.2 at 12.5 eV."]}, "run_times": {"this_property": ["HSE06 single point with band energies (12 atoms, 25 k-points, bands at 4 k-points): 13 s on 16 vCPUs (Intel Xeon).", "r²SCAN single point with independent-particle optics (12 atoms, 100 k-points, 50-point k-mesh for the optics, 102 bands, k·p interpolation between the k-points): 56 s on 4 vCPUs (Intel Xeon).", "r²SCAN single point with independent-particle optics (12 atoms, 100 k-points, 1 k-point for the optics, 27 empty bands): 18 s on 4 vCPUs (Intel Xeon).", "Together these used 8.4 vCPU-minutes."]}}